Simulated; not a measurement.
{"formula": "C26H28CoN4O12", "space_group": "P-1", "property": "refractive index and optical absorption", "method": {"name": "r²SCAN+rVV10 by independent particles, moved to HSE06's gap, without excitons, local fields, phonons or spin–orbit coupling", "program": "dft", "known_error": "We have no test on magnets, and in our tests on 54 other crystals with direct gaps over 1.2 eV, it missed the refractive index measured below the gap by 3% on average."}, "notes": ["The onsets share the error of HSE06's gap. In our tests on 44 magnetic insulators of 3d metals, HSE06 missed the measured gap, mostly an edge of absorption, by 0.7 eV on average, and was usually too wide.", "Coordinates of k are in the reciprocal axes of the conventional cell.", "The remaining notes are on the crystal's structure and ground state.", "Without a U, the gap in r²SCAN+rVV10 of a compound with moments on an open d shell can be several times too narrow.", "r²SCAN+rVV10 can choose the wrong magnetic order, or give one to a crystal that really has none."], "caution": "Some of these results are doubtful; see the notes after them.", "values": {"refractive_index_at_long_wavelengths": 1.66, "electronic_permittivity": 2.75, "refractive_index_at_589_nm": 1.69, "refractive_index_at_589_nm_by_polarisation": {"at 46° from b": 1.55, "at 32° from a": 1.71, "at 17° from c": 1.79}, "birefringence_at_long_wavelengths": 0.219, "birefringence_at_589_nm": 0.238, "abbe_number": 33, "onset_of_direct_absorption_at_1_per_μm_eV": 4.37, "onset_above_band_gap_eV": 0.74, "onset_of_direct_absorption_at_10_per_μm_eV": 5.06, "direct_absorption_at_589_nm_per_μm": 0, "efficiency_of_an_ideal_solar_cell_0.5_μm_thick_by_direct_absorption_percent": 0.2}, "structure": {"cell": {"a": 6.313, "b": 9.459, "c": 11.977, "alpha": 76.34, "beta": 76.3, "gamma": 89.76}, "sites": [["N", "2i", 0.1058, 0.2177, 0.9559], ["N", "2i", 0.2616, 0.4203, 0.966], ["H", "2i", -0.0048, 0.4802, 0.4076], ["H", "2i", 0.0706, 0.8847, 0.288], ["H", "2i", 0.0944, 0.945, 0.6406], ["H", "2i", 0.127, 0.2785, 0.769], ["H", "2i", 0.1531, 0.2456, 0.1204], ["H", "2i", 0.1912, 0.7196, 0.3409], ["H", "2i", 0.323, 0.5334, 0.7821], ["H", "2i", 0.348, 0.9973, 0.0973], ["H", "2i", 0.3077, 0.4976, 0.1071], ["H", "2i", 0.3536, 0.8862, 0.2856], ["H", "2i", 0.3579, 0.9005, 0.0047], ["H", "2i", 0.331, 0.2497, 0.2739], ["H", "2i", 0.3585, 0.6292, 0.97], ["H", "2i", 0.4925, 0.7085, 0.4113], ["Co", "1a", 0, 0, 0], ["C", "2i", 0.1607, 0.3092, 0.8443], ["C", "2i", 0.1686, 0.2877, 0.0268], ["C", "2i", 0.1921, 0.8369, 0.3342], ["C", "2i", 0.2248, 0.3756, 0.4613], ["C", "2i", 0.2367, 0.8831, 0.6202], ["C", "2i", 0.2582, 0.4356, 0.849], ["C", "2i", 0.2779, 0.8337, 0.5164], ["C", "2i", 0.3314, 0.9044, 0.808], ["C", "2i", 0.3777, 0.854, 0.6951], ["C", "2i", 0.3785, 0.516, 0.012], ["C", "2i", 0.4042, 0.2797, 0.4337], ["C", "2i", 0.4404, 0.227, 0.3322], ["C", "2i", 0.4577, 0.7515, 0.4893], ["O", "2i", 0.1155, 0.4161, 0.3794], ["O", "2i", 0.1601, 0.971, 0.8325], ["O", "2i", 0.134, 0.868, 0.4481], ["O", "2i", 0.1866, 0.4173, 0.5541], ["O", "2i", 0.2635, 0.9274, 0.0747], ["O", "2i", 0.4667, 0.8735, 0.8722]], "relaxed_in": "r²SCAN+rVV10", "starting_structure": "a measured one from the Crystallography Open Database"}, "ground_state": {"method": "r²SCAN+rVV10", "program": "dft", "energy_above_hull_meV_per_atom": 190, "magnetic_order": "ferromagnetic", "kind_of_order_is_decided_in_this_method": false}, "notes_on_the_results": {"notes": ["Every transition is moved up by 1.87 eV, which makes the least direct gap 3.66 eV, as in HSE06. The band gap in HSE06 is 3.63 eV, and without phonons nothing is absorbed between the two.", "The transition across r²SCAN+rVV10's least direct gap, at the zone-boundary point k = (0.5, −0.5, 0), is forbidden or nearly so: its Kane energy 2|p|²/m is under 0.01 eV. The first transition at that point whose mean Kane energy is 1 eV or more lies 1.55 eV higher.", "Direct absorption that is under 1 per μm, but can still matter in a thick piece, begins at the least direct gap of 3.66 eV.", "Some polarisation reaches 1 per μm at 3.69 eV, but from 3.94 to 4.35 eV none does, and only at 5.26 eV do they all. The first polarisation lies at 24° from c and the last at 44° from b, 75° apart. In between, the strongest absorption falls back to 0.03 per μm, at 4.00 eV.", "Up to 11 eV, the mean ε₂, smoothed by 0.1 eV, has 7 peaks, of which the lowest in energy and the most prominent are 0.25 at 4.5 eV, 1.7 at 5.2 eV, 2.2 at 6.0 eV and 2.9 at 7.0 eV.", "The shift exceeds the gap that it corrects, so the strength of the absorption near the edge is uncertain. Where that absorption is strong, the index is uncertain too, even at long wavelengths. In a magnet one shift for all transitions is crude, and those within an ion's own shell, which colour many such crystals, are missing. Local fields would lower the index and the absorption most for light polarised perpendicular to its chains.", "A weaker band lies below the main absorption, and the onset at 1 per μm may be either's.", "The remaining notes are on the crystal's structure and ground state.", "Its volume ends 6% smaller than in the measured structure from which it began. The calculation leaves out thermal and zero-point expansion.", "The magnetic order is undecided, since the lowest states are too close to rank with confidence."]}, "run_times": {"this_property": ["HSE06 single point with band energies (71 atoms, 18 k-points, bands at 7 k-points, spin-polarised): 3.0 min on 32 vCPUs (AMD EPYC).", "r²SCAN+rVV10 single point with independent-particle optics, 2 runs (71 atoms, 72 k-points, spin-polarised): 4.8 min (1 k-point for the optics, 96 empty bands) and 70 min (172 empty bands, k·p interpolation between the k-points) on 16 vCPUs (AMD EPYC).", "Together these used 22 vCPU-hours."]}}